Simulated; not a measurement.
{"formula": "La4RuSn2", "space_group": "C2/m", "property": "optical response and colour of a metal", "method": {"name": "r²SCAN", "program": "dft", "known_error": "In our tests on 21 metals, its reflectance near 633 nm missed the measured one by 4 percentage points in the median, but by 19 to 28 in copper, TiN and AuAl₂, and in an earlier test by 38 in VN."}, "notes": ["The spectrum is that of independent particles, without local fields or spin–orbit coupling. The free electrons' damping isn't calculated, but taken as 0.1 eV. The transitions between bands are smeared by 0.1 eV, and their lifetimes, which would smooth peaks and dips, are left out.", "A reflectance is a flat surface's at normal incidence, and the colour is that of its mirror reflection in daylight. They and ε are means over polarisations. The film is free-standing and has that mean ε, and the sunlight is AM1.5G. The sphere is far smaller than the wavelength, and a value for a range is a mean over photon energy. The dip is the lowest clear local minimum from 390 to 750 nm, and its place is only rough.", "r²SCAN misplaces the f levels of La, so the transitions from or to them are unreliable.", "The lowest plasmon is taken as the first energy at which ε₁ rises through zero with an ε₂ under 2, or under 5 if that zero is sharp. The strongest peak of energy loss can lie far higher. Over 8 eV ε₁ often grazes zero, so the plasmon can be many eV wide, and another zero could have counted. Its energy hasn't been tested against measurement."], "values": {"unscreened_plasma_energy_of_free_electrons_eV": 2.36, "least_unscreened_plasma_energy_over_polarisations_eV": 2.06, "polarisation_of_plasmon_and_onset": "in the direction in which the crystal conducts best", "lowest_plasmon_eV": 11.69, "interband_onset_eV": null, "reflectance_percent": {"450 nm": 53, "550 nm": 49, "633 nm": 50, "650 nm": 51}, "permittivity_at_633_nm": {"ε1": 4.2, "ε2": 19}, "dip_in_reflectance": {"wavelength_nm": 570, "reflectance_percent": 48}, "interband_ε2": {"0.5 eV": 33, "0.75 eV": 32, "1 eV": 28, "1.25 eV": 23, "1.5 eV": 22, "2 eV": 18, "3 eV": 15, "5 eV": 8.3}, "colour_CIELAB": {"L*": 76, "a*": 1, "b*": -3, "C*": 3}, "sunlight_absorbed_by_an_opaque_piece_percent": 47, "daylight_through_a_10_nm_film_percent": 24, "width_of_hyperbolic_range_eV": 0.0, "absorption_of_a_small_sphere_in_water_um2_per_um3": {"400 to 700 nm": 14, "700 to 1350 nm": 4.9}, "mean_interband_ε2_from_800_to_2500_nm": 27}, "structure": {"cell": {"a": 11.825, "b": 4.811, "c": 8.856, "beta": 120.77}, "sites": [["La", "4i", 0.0678, 0, 0.3434], ["La", "4i", 0.3283, 0, 0.9436], ["Ru", "2a", 0, 0, 0], ["Sn", "4i", 0.3561, 0, 0.3456]], "relaxed_in": "r²SCAN", "starting_structure": "a calculated one from the Alexandria database"}, "ground_state": {"method": "r²SCAN", "program": "dft", "energy_above_hull_meV_per_atom": 51, "magnetic_order": "none"}, "notes_on_the_results": {"notes": ["The free electrons' plasma energy is 2.36 eV (2.8 nearly perpendicular to the bc plane, 2.2 at 5° from c and 2.1 along b). The plasmon is given for light polarised in the direction in which the crystal conducts best. That polarisation's ε₁ first rises through zero at 0.62 eV, but with an ε₂ of 45 that is too damped to count as a plasmon. The lowest zero that is sharp, or has little loss, is the plasmon at 11.69 eV.", "For light polarised in the direction in which the crystal conducts best, the ε₂ of the transitions between bands is already over 1 at 0.3 eV, the lowest energy that is looked at, so no onset is given. A clear window, in which it stays under 1 just above the plasmon, is looked for only where the plasmon lies under 5 eV.", "At 633 nm, by axis, ε is −0.98 + 17i nearly perpendicular to the bc plane, 6.5 + 19i along b and 7.2 + 20i at 8° from c. Depending on the polarisation, the reflectance runs from 49 to 52%, a contrast of 3 points.", "The absorption of a small sphere of it in water has no strong, clear peak between 0.5 and 5 eV, but rises to 65 μm² per μm³ by 5 eV. The sphere's plasmon needs ε₁ near −3.5 and a small ε₂.", "From 0.81 eV to 2.02 eV, ε₁ is negative for one polarisation and positive for another, and that is the widest of several such stretches. But to count as hyperbolic it has to be larger in size than ε₂ in both, and no such range is 0.05 eV wide. Within that stretch it comes nearest at 1.04 eV, where ε is −8.9 + 37i at 47° from a and 16 + 20i at 16° from c."]}, "run_times": {"this_property": ["r²SCAN single point with independent-particle optics (7 atoms, 288 k-points, 157 bands, k·p interpolation between the k-points): 3.0 min on 4 vCPUs (AMD EPYC)."]}}